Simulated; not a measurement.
{"formula": "Sr(NH2)2", "space_group": "P2_1/c", "property": "refractive index and optical absorption", "method": {"name": "r²SCAN by independent particles, moved to HSE06's gap, without excitons, local fields, phonons or spin–orbit coupling", "program": "dft", "known_error": "In our tests on 54 crystals with direct gaps over 1.2 eV, it missed the refractive index measured below the gap by 3% on average, while Abbe numbers were about a quarter too high, and absorption near the edge was often only half the measured."}, "notes": ["The onsets share the error of HSE06's gap. In our tests on 150 semiconductors to which it gave 1 to 4 eV, HSE06 missed the measured gap by 0.3 eV on average, and was up to about 1 eV too narrow in ionic ones.", "The remaining notes are on the crystal's structure and ground state.", "The gap in r²SCAN is typically 20 to 30% too narrow, by our tests."], "values": {"refractive_index_at_long_wavelengths": 1.62, "electronic_permittivity": 2.63, "refractive_index_at_589_nm": 1.64, "refractive_index_at_589_nm_by_polarisation": {"at 35° from c": 1.64, "along b": 1.64, "at 15° from a": 1.66}, "birefringence_at_long_wavelengths": 0.017, "birefringence_at_589_nm": 0.017, "abbe_number": 37, "onset_of_direct_absorption_at_1_per_μm_eV": 3.96, "onset_above_band_gap_eV": 0.19, "onset_of_direct_absorption_at_10_per_μm_eV": 6.12, "direct_absorption_at_589_nm_per_μm": 0, "efficiency_of_an_ideal_solar_cell_0.5_μm_thick_by_direct_absorption_percent": 0.0}, "structure": {"cell": {"a": 6.734, "b": 7.682, "c": 6.644, "beta": 109.59}, "sites": [["Sr", "4e", 0.2498, 0.1218, 0.0013], ["N", "4e", 0.0077, 0.646, 0.2798], ["N", "4e", 0.4738, 0.1137, 0.7482], ["H", "4e", 0.0417, 0.5998, 0.1508], ["H", "4e", 0.1232, 0.737, 0.342], ["H", "4e", 0.3971, 0.6771, 0.7642], ["H", "4e", 0.4324, 0.0309, 0.6201]], "relaxed_in": "r²SCAN", "starting_structure": "a calculated one from the Materials Project"}, "ground_state": {"method": "r²SCAN", "program": "dft", "energy_above_hull_meV_per_atom": 0, "magnetic_order": "none"}, "notes_on_the_results": {"notes": ["Every transition is moved up by 0.96 eV, which makes the least direct gap 3.92 eV, as in HSE06. The band gap in HSE06 is 3.77 eV, and without phonons nothing is absorbed between the two.", "The transition across r²SCAN's least direct gap, at Γ, is allowed: its Kane energy 2|p|²/m is 1.36 eV, as a mean over polarisations. That is summed over the 2 transitions within about 0.03 eV of the lowest.", "Some polarisation reaches 1 per μm at 3.94 eV, and at 5.55 eV all of them do, a spread of 1.61 eV. The first polarisation lies at 51° from a and the last at 32° from c, 89° apart.", "Up to 11 eV, the mean ε₂, smoothed, has a peak of 2.8 at 9.9 eV."]}, "run_times": {"this_property": ["HSE06 single point with band energies (28 atoms, 36 k-points, bands at 6 k-points): 22 s on 16 vCPUs (AMD EPYC).", "r²SCAN single point with independent-particle optics, 2 runs (28 atoms, 60 k-points): 8 s (1 k-point for the optics, 62 empty bands) and 3.1 min (95 empty bands) on 16 vCPUs (AMD EPYC).", "Together these used 57 vCPU-minutes."]}}